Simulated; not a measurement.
{"material": "amorphous SiO₂/largely crystalline HfO₂ with an oxide layer of 75% Ti and 25% Ge", "family": "dipole layers between amorphous silica and largely crystalline hafnia", "design": {"dopant": "Ti", "codopant": "Ge", "share": 25}, "added_cations_1e14_per_cm2": {"Ge": 1.81, "Ti": 5.44}, "method": "Learned potentials made this structure. NEP89 quenched the two films, and PET-MAD relaxed them, and then, with every mass set to 25 u, melted the middle of the stack at 5000 K, held it at 3200 K for 4.5 ps, cooled it to 1400 K in 9 ps and then to 100 K, and relaxed it. r²SCAN at 500 eV (PAW, Γ point, dipole correction) then relaxed it for up to 12 steps, towards 0.12 eV/Å. Atoms tagged 0 stayed where the potentials put them, and those tagged 2 moved as one body. The undoped stacks' and crystalline oxides' values were calculated beforehand in the DFT code, with the same PAW files. A threshold shift is the vacuum step of a blank, which is the same stack with a layer of HfO₂, less this stack's.", "check_against_measurements": "This method missed its check: for six elements, differences between mean shifts were 0.32 V off, where 0.25 was allowed and predicting no change gives 0.44. That supports a large change's direction, and not its size. The other quantities are unchecked. No measured shift was compared for Ge. Measured with Ti alone, in other stacks: about +0.25 V for 1 nm of its oxide (Maeng et al., Applied Physics Letters 96, 082905, 2010).", "limits": "There is no silicon channel, gate metal or fixed charge, and the layer was put at the interface by hand. The potentials have no explicit long-range electrostatics. PET-MAD's energies favour large dipoles more than r²SCAN's do, so it probably exaggerates differences between layers. The slab's free faces can set its gap. The melt's height is fixed by an assumed volume for each oxide, which the added thickness mostly repeats.", "note": "This is one small glass. Its step scatters from glass to glass by 0.6 to 1.2 V, depending on the layer, so only the mean of many is a prediction. A state's shares are as the DFT code divides it among the atoms, and another division would give other shares.", "zero_of_the_shifts": "The blank only adds HfO₂ to HfO₂, which should shift nothing, yet its vacuum step lies 0.26 ± 0.05 V from that of the stack with no layer, for an unknown cause. So the zero of these shifts is unsure by about that much, and those from the blank were mostly more negative than the measured ones. This layer's mean shift is negative from the blank and positive from the stack with no layer, so the calculation doesn't show which way it moves a threshold.", "threshold_shift_of_all_cells_V": {"mean": -0.078, "standard_error": 0.054, "cells": 124, "mean_from_the_stack_with_no_layer": 0.187}, "r2SCAN": {"vacuum_step_hafnia_less_silica_eV": -0.958, "slab_gap_eV": 2.603, "highest_filled_state_shares": {"Si": 0.0, "O": 0.95, "Hf": 0.04, "Ge": 0.0, "Ti": 0.01}, "lowest_empty_state_shares": {"Si": 0.01, "O": 0.22, "Hf": 0.04, "Ge": 0.01, "Ti": 0.72}, "threshold_shift_V": -0.908, "largest_force_left_eV_per_angstrom": 0.832, "dopants": {"Ge": {"effective_coordination_number": 3.47, "oxygen_bond_angstrom": 1.71, "share_of_its_oxygens_on_Si": 0.71, "share_of_its_oxygens_on_Hf": 0.14}, "Ti": {"effective_coordination_number": 4.9, "oxygen_bond_angstrom": 1.915, "share_of_its_oxygens_on_Si": 0.38, "share_of_its_oxygens_on_Hf": 0.69}}, "Si_O_Si_bridges": 36, "oxygens_on_one_Si": 24, "O_O_bonds": 0}, "structure_from_the_learned_potentials": {"cell_angstrom": [10.5, 10.5, 29.0], "elements": "Si O O O O Si O Si O O O O O O O O Si O O O O Si Si O Si Si Si Si O O O O O O O O O Si O O O Si Si O O O Si O Si Si Si Si O O Si O O O O O O O Si Si O O Si Si O Si O O O O O O O Hf O O O O O O Hf Hf Hf Hf Hf Hf Hf O O Hf Hf Hf Hf Hf Hf Hf Hf Hf Hf O O O O O Hf O O O Hf O O Hf O O O O O O O O O O O O O Hf O O Hf O O O O O Hf O O O O O Ge O Ge O O O O O Ti O O Ti O O Ti O O O O Ti O O Ti Ti", "tags": "000001100110010111111111100010001000000110111110011101001001010011111110221112121112121112222121111112212212211121221112221222122211222211122112111111111111111111111111", "positions_angstrom": [[9.438, 1.567, 7.348], [3.667, 6.087, 7.508], [10.252, 8.343, 5.728], [7.912, 2.169, 7.501], [0.241, 3.894, 8.629], [6.881, 8.663, 16.255], [6.718, 3.607, 13.556], [0.986, 3.529, 7.256], [6.335, 0.138, 7.263], [6.105, 6.837, 12.065], [3.708, 0.442, 11.549], [3.45, 8.221, 9.031], [4.907, 9.695, 5.371], [1.43, 1.799, 10.877], [9.073, 8.654, 8.227], [1.84, 4.75, 12.758], [0.232, 4.902, 12.626], [7.405, 2.13, 11.459], [10.285, 4.851, 11.07], [4.522, 5.084, 13.117], [1.278, 1.98, 16.022], [6.971, 8.193, 11.624], [6.898, 2.088, 12.993], [7.932, 9.676, 15.536], [9.702, 4.722, 9.57], [6.342, 1.71, 7.618], [2.511, 9.424, 8.441], [1.383, 8.343, 5.931], [8.072, 1.648, 14.04], [2.467, 2.821, 7.378], [5.47, 8.047, 7.311], [5.261, 2.635, 6.802], [6.076, 4.249, 10.793], [9.355, 0.16, 6.568], [1.267, 4.969, 6.582], [10.402, 2.577, 6.492], [9.43, 6.233, 8.968], [3.481, 10.419, 5.783], [10.253, 1.352, 8.742], [1.652, 10.197, 9.52], [5.516, 6.534, 9.356], [2.72, 5.62, 6.261], [3.319, 4.526, 12.218], [8.336, 3.833, 9.617], [6.156, 2.143, 9.186], [5.964, 9.469, 11.539], [6.324, 3.393, 17.03], [7.583, 8.795, 5.982], [6.082, 9.27, 6.447], [2.653, 1.642, 11.935], [4.93, 10.341, 12.443], [9.114, 7.71, 9.539], [2.229, 6.995, 5.497], [10.001, 0.066, 11.15], [9.071, 9.065, 6.638], [2.196, 9.582, 5.212], [2.096, 1.49, 13.447], [1.453, 8.596, 7.537], [3.56, 4.339, 5.595], [7.639, 7.942, 10.185], [3.37, 10.364, 7.423], [10.19, 7.942, 10.711], [4.518, 7.212, 8.32], [3.714, 2.834, 6.281], [10.048, 3.733, 13.49], [2.66, 7.656, 14.217], [2.529, 1.763, 14.998], [7.016, 3.093, 10.209], [3.55, 5.443, 10.867], [0.505, 0.724, 10.066], [3.549, 2.979, 11.843], [3.457, 1.497, 5.352], [0.211, 9.849, 21.761], [3.715, 2.075, 21.969], [0.48, 6.291, 18.76], [5.491, 3.311, 20.229], [7.354, 3.321, 18.299], [7.214, 0.603, 23.35], [2.057, 0.689, 19.22], [7.209, 9.849, 21.763], [3.146, 5.877, 18.327], [10.329, 0.865, 18.08], [2.759, 3.218, 17.966], [5.461, 7.01, 23.781], [0.055, 4.592, 19.693], [3.713, 0.601, 23.348], [0.922, 7.01, 15.072], [7.103, 9.927, 19.536], [3.886, 10.053, 19.605], [1.962, 8.44, 22.246], [8.962, 3.193, 22.265], [8.96, 4.567, 23.735], [1.963, 1.753, 23.785], [9.199, 7.364, 18.288], [5.462, 8.44, 22.245], [0.203, 10.096, 19.613], [3.255, 4.616, 16.397], [8.516, 3.615, 14.692], [3.578, 9.019, 15.684], [6.01, 5.546, 14.408], [3.882, 4.331, 19.472], [7.211, 5.86, 23.36], [3.711, 5.86, 23.359], [6.968, 4.483, 15.968], [8.961, 7.009, 23.781], [5.46, 9.814, 23.712], [7.397, 8.372, 17.8], [1.96, 4.567, 23.734], [5.463, 3.192, 22.266], [8.845, 0.703, 20.01], [8.968, 3.308, 20.197], [10.191, 8.588, 14.111], [0.211, 5.859, 23.358], [3.575, 8.981, 17.974], [3.71, 4.6, 21.78], [0.213, 0.603, 23.349], [8.926, 8.592, 20.022], [8.877, 2.405, 16.312], [3.452, 3.084, 15.109], [0.211, 4.601, 21.779], [5.462, 4.568, 23.734], [7.212, 4.602, 21.779], [5.484, 8.744, 20.173], [0.212, 2.078, 21.97], [8.965, 9.812, 23.714], [1.961, 7.009, 23.779], [1.983, 8.67, 20.145], [3.712, 7.323, 21.964], [0.211, 7.323, 21.962], [8.962, 8.439, 22.246], [8.581, 5.7, 19.287], [6.202, 2.0, 16.188], [1.964, 3.192, 22.265], [8.963, 1.752, 23.787], [7.212, 7.323, 21.963], [7.214, 2.078, 21.971], [1.498, 5.316, 15.836], [5.489, 0.606, 19.309], [2.08, 7.591, 18.397], [5.465, 1.752, 23.788], [1.963, 9.814, 23.714], [1.937, 3.828, 20.22], [6.883, 7.392, 15.203], [3.707, 9.848, 21.761], [3.061, 8.124, 12.497], [3.146, 0.375, 15.569], [5.274, 5.765, 10.892], [4.962, 3.986, 17.598], [4.563, 5.924, 15.668], [0.019, 3.25, 18.24], [5.662, 1.078, 13.173], [4.274, 9.339, 13.539], [10.306, 9.03, 12.202], [8.124, 5.658, 14.01], [9.506, 7.057, 16.125], [7.733, 0.992, 16.032], [7.725, 0.6, 17.842], [8.149, 8.378, 12.715], [8.905, 2.015, 18.641], [1.909, 8.069, 16.461], [5.671, 5.686, 19.589], [5.432, 9.284, 16.233], [1.557, 9.158, 12.325], [8.672, 7.402, 14.364], [10.457, 6.341, 13.325], [0.223, 8.716, 18.207], [1.389, 2.005, 17.832], [6.992, 4.63, 19.805]]}, "structure_after_r2SCAN": {"cell_angstrom": [10.5, 10.5, 29.0], "elements": "Si O O O O Si O Si O O O O O O O O Si O O O O Si Si O Si Si Si Si O O O O O O O O O Si O O O Si Si O O O Si O Si Si Si Si O O Si O O O O O O O Si Si O O Si Si O Si O O O O O O O Hf O O O O O O Hf Hf Hf Hf Hf Hf Hf O O Hf Hf Hf Hf Hf Hf Hf Hf Hf Hf O O O O O Hf O O O Hf O O Hf O O O O O O O O O O O O O Hf O O Hf O O O O O Hf O O O O O Ge O Ge O O O O O Ti O O Ti O O Ti O O O O Ti O O Ti Ti", "tags": "000001100110010111111111100010001000000110111110011101001001010011111110221112121112121112222121111112212212211121221112221222122211222211122112111111111111111111111111", "positions_angstrom": [[9.438, 1.567, 7.348], [3.667, 6.087, 7.508], [10.252, 8.343, 5.728], [7.912, 2.169, 7.501], [0.241, 3.894, 8.629], [6.908, 8.659, 16.205], [6.628, 3.618, 13.59], [0.986, 3.529, 7.256], [6.335, 0.138, 7.263], [6.011, 6.991, 12.019], [3.734, 0.604, 11.349], [3.45, 8.221, 9.031], [4.907, 9.695, 5.371], [1.402, 1.857, 10.854], [9.073, 8.654, 8.227], [1.786, 4.829, 12.768], [0.171, 4.898, 12.641], [7.388, 2.192, 11.463], [10.243, 4.857, 11.082], [4.475, 5.15, 13.165], [1.319, 1.777, 16.048], [6.951, 8.252, 11.515], [6.858, 2.13, 12.988], [7.922, 9.72, 15.526], [9.694, 4.72, 9.562], [6.342, 1.71, 7.618], [2.511, 9.424, 8.441], [1.383, 8.343, 5.931], [8.012, 1.667, 14.039], [2.467, 2.821, 7.378], [5.47, 8.047, 7.311], [5.261, 2.635, 6.802], [6.036, 4.286, 10.828], [9.355, 0.16, 6.568], [1.267, 4.969, 6.582], [10.402, 2.577, 6.492], [9.43, 6.233, 8.968], [3.481, 10.419, 5.783], [10.253, 1.352, 8.742], [1.652, 10.228, 9.501], [5.523, 6.5, 9.321], [2.72, 5.62, 6.261], [3.274, 4.663, 12.232], [8.303, 3.874, 9.604], [6.144, 2.168, 9.189], [6.092, 9.624, 11.276], [6.255, 3.425, 17.057], [7.583, 8.795, 5.982], [6.082, 9.27, 6.447], [2.667, 1.77, 11.856], [5.0, 10.466, 12.119], [9.084, 7.69, 9.497], [2.229, 6.995, 5.497], [9.994, 0.116, 11.15], [9.071, 9.065, 6.638], [2.196, 9.582, 5.212], [2.182, 1.497, 13.382], [1.453, 8.596, 7.537], [3.56, 4.339, 5.595], [7.601, 7.857, 10.114], [3.37, 10.364, 7.423], [10.103, 7.964, 10.716], [4.518, 7.212, 8.32], [3.714, 2.834, 6.281], [10.01, 3.729, 13.519], [2.66, 7.747, 14.31], [2.551, 1.701, 14.981], [6.986, 3.141, 10.202], [3.521, 5.691, 10.964], [0.517, 0.755, 10.046], [3.496, 3.14, 11.758], [3.457, 1.497, 5.352], [0.07, 9.912, 21.809], [3.574, 2.138, 22.017], [0.354, 6.298, 18.788], [5.366, 3.365, 20.253], [7.266, 3.358, 18.332], [7.073, 0.665, 23.397], [1.941, 0.75, 19.256], [7.069, 9.911, 21.81], [3.033, 5.899, 18.351], [10.218, 0.899, 18.127], [2.647, 3.253, 17.974], [5.321, 7.072, 23.828], [-0.061, 4.591, 19.738], [3.572, 0.664, 23.396], [0.829, 6.947, 15.159], [6.962, 10.022, 19.624], [3.775, 10.155, 19.738], [1.821, 8.503, 22.293], [8.822, 3.256, 22.313], [8.82, 4.63, 23.782], [1.823, 1.815, 23.833], [9.061, 7.405, 18.441], [5.322, 8.502, 22.293], [0.076, 10.14, 19.664], [3.198, 4.614, 16.438], [8.454, 3.6, 14.703], [3.537, 8.996, 16.086], [5.946, 5.57, 14.468], [3.754, 4.36, 19.524], [7.071, 5.922, 23.407], [3.571, 5.922, 23.407], [6.92, 4.506, 15.987], [8.821, 7.071, 23.828], [5.32, 9.876, 23.76], [7.353, 8.302, 17.732], [1.819, 4.63, 23.782], [5.322, 3.254, 22.314], [8.726, 0.739, 20.057], [8.872, 3.322, 20.225], [10.249, 8.64, 13.958], [0.071, 5.921, 23.406], [3.425, 9.077, 18.055], [3.569, 4.662, 21.828], [0.072, 0.665, 23.396], [8.775, 8.63, 20.053], [8.815, 2.417, 16.325], [3.413, 3.052, 15.164], [0.07, 4.663, 21.826], [5.321, 4.63, 23.781], [7.072, 4.664, 21.827], [5.347, 8.818, 20.183], [0.072, 2.14, 22.017], [8.824, 9.875, 23.761], [1.82, 7.071, 23.826], [1.86, 8.731, 20.194], [3.572, 7.386, 22.011], [0.07, 7.385, 22.009], [8.822, 8.501, 22.293], [8.461, 5.735, 19.378], [6.138, 2.035, 16.208], [1.823, 3.254, 22.313], [8.822, 1.814, 23.835], [7.071, 7.385, 22.01], [7.073, 2.14, 22.018], [1.428, 5.241, 15.762], [5.359, 0.701, 19.389], [1.922, 7.572, 18.532], [5.324, 1.815, 23.835], [1.822, 9.877, 23.761], [1.807, 3.854, 20.242], [6.883, 7.431, 15.1], [3.567, 9.91, 21.808], [2.77, 8.692, 12.938], [3.19, 0.235, 15.35], [5.271, 5.821, 10.882], [4.883, 4.015, 17.611], [4.492, 5.98, 15.714], [-0.094, 3.282, 18.245], [5.631, 1.081, 13.076], [4.382, 9.279, 13.09], [10.095, 9.064, 12.15], [8.049, 5.644, 13.941], [9.461, 7.072, 15.992], [7.67, 1.011, 16.095], [7.611, 0.605, 17.885], [8.144, 8.453, 12.608], [8.805, 2.065, 18.695], [1.832, 7.926, 16.564], [5.52, 5.741, 19.618], [5.436, 9.244, 16.201], [1.566, 9.209, 11.934], [8.664, 7.334, 14.268], [10.372, 6.335, 13.363], [0.108, 8.738, 18.263], [1.291, 2.012, 17.871], [6.832, 4.682, 19.86]]}, "run_times": ["melt and quench of 2 cells with the learned potential PET-MAD, 64 runs (168 atoms): 2,078 to 5,121 s each on 4 vCPUs (AMD EPYC, Intel Xeon).", "r²SCAN relaxation, 128 runs (168 atoms): 101 to 669 s each on 16 vCPUs (AMD EPYC, Intel Xeon).", "HSE06 single point, 4 runs (168 atoms): 376 to 597 s each on 16 vCPUs (AMD EPYC)."]}